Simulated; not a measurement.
{"formula": "YCoRuSi2", "space_group": "I-4m2", "property": "electric field gradients and quadrupole couplings", "method": {"name": "r²SCAN", "program": "dft", "known_error": "In our tests on 74 crystals, 83 quadrupole couplings of various elements lay typically 10% from the measured ones, and within 25% four times in five, though small ones can be far off."}, "notes": ["The gradients are for atoms at rest. Vzz is the tensor's principal value of largest size. A coupling is the size of eQVzz/h, for the isotope's tabulated quadrupole moment Q (Stone, IAEA, INDC(NDS)-0833, 2021).", "The remaining notes are on the crystal's structure and ground state.", "r²SCAN puts the magnetic metals Cr, Fe and Co too low in energy beside many of their compounds, so one that has been made can seem unstable, most of all where that element is among its competing phases."], "caution": "Some of these results are doubtful; see the notes after them.", "structure": {"cell": {"a": 4.002, "c": 9.7}, "sites": [["Y", "2a", 0, 0, 0], ["Co", "2c", 0, 0.5, 0.25], ["Ru", "2d", 0, 0.5, 0.75], ["Si", "4e", 0, 0, 0.3702]], "relaxed_in": "r²SCAN", "starting_structure": "a calculated one, made by putting other elements into a structure from the Materials Project or the Crystallography Open Database and relaxing it with the learned potential PET-OMat"}, "values": {"sites": {"Y": {"Vzz_1e21_V_per_m2": -5.61, "asymmetry": 0.0}, "Co": {"Vzz_1e21_V_per_m2": -0.75, "asymmetry": 0.0, "Vzz_axis": "along c", "isotope": "59Co", "quadrupole_coupling_size_MHz": 7.62, "highest_NQR_line_MHz": 1.63}, "Ru": {"Vzz_1e21_V_per_m2": 0.97, "asymmetry": 0.0, "isotope": "101Ru", "quadrupole_coupling_size_MHz": 10.8, "highest_NQR_line_MHz": 3.25}, "Si": {"Vzz_1e21_V_per_m2": -2.12, "asymmetry": 0.93}}}, "ground_state": {"method": "r²SCAN", "program": "dft", "energy_above_hull_meV_per_atom": 5, "magnetic_order": "none"}, "notes_on_the_results": {"notes": ["By Löwdin's projections, Co's d orbitals hold 8.00 electrons, and dxy + dx²−y² − (dxz + dyz)/2 − dz² is −0.15, with z along the axis of Vzz. These counts move charge from anions to cations, so they compare only between sites with like neighbours, and to about 0.03 electron. A positive imbalance makes Vzz more positive, but uneven p orbitals, which aren't counted, often outweigh it.", "At Y, Ru and Si, a coarser mesh of k-points may change the gradient by up to a quarter, or by 0.04 × 10²¹ V/m² where it is small.", "Where the asymmetry is near 1, Vzz's sign and axis say little."]}, "run_times": {"this_property": ["r²SCAN single point with electric field gradients, 2 runs (5 atoms): 29 s (3,087 k-points) and 39 s (4,800 k-points) on 4 vCPUs (AMD EPYC).", "r²SCAN single point (5 atoms, 1,125 k-points): 16 s on 4 vCPUs (AMD EPYC).", "Together these used 5.6 vCPU-minutes."]}}